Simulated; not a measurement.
{"formula": "GdInO3", "space_group": "P6_3cm", "property": "dielectric response", "method": {"name": "PBEsol perturbation theory, at 0 K, in its magnetic order", "program": "dft", "known_error": "In our tests of PBEsol on magnetic insulators, nearly all with a U, the electronic permittivity was typically 17% above the measured one (17 crystals, whose mean errors ran from 5 to 40%), and the static one typically 15% off, mostly too high, and at worst by about 43% (19, many measured at room temperature)."}, "notes": ["The indices and the reflectance, at normal incidence, hold well below the gap and above the vibrations, and the polarisability is by Clausius and Mossotti's relation. A single permittivity is a mean over directions, and the single index and the reflectance follow from the mean electronic permittivity. The principal indices are listed lowest first, and the birefringence is their spread.", "Tensors have x along a and y in the plane of a and b, and a Born tensor is that of the atom at its site's listed position, with a row for each direction of the field. An element's sites are numbered in the structure's order.", "The listed frequencies are harmonic, at Γ and transverse, with each degenerate set given once. Stability away from Γ wasn't calculated.", "The static permittivity is for a cell that keeps its shape, so it leaves out any part from a piezoelectric strain.", "The remaining notes are on the crystal's structure and ground state.", "The gap of an oxide of Zn, Cd, In or tetravalent Sn in r²SCAN is often half the real one.", "r²SCAN can choose the wrong magnetic order, or give one to a crystal that really has none."], "caution": "The crystal's structure or ground state is in some doubt; see the notes after the results.", "values": {"static_permittivity": 14.2, "electronic_permittivity": 4.75, "ionic_permittivity": 9.46, "refractive_index": 2.18, "principal_refractive_indices": [2.171, 2.171, 2.193], "birefringence": 0.022, "reflectance_below_the_gap": 0.137, "electronic_polarisability_Å3_per_formula_unit": 9.43, "static_permittivity_tensor": [[14.5, 0, 0], [0, 14.5, 0], [0, 0, 13.5]], "electronic_permittivity_tensor": [[4.71, 0, 0], [0, 4.71, 0], [0, 0, 4.81]], "born_charges_e": [{"site": "Gd1", "mean": 3.89, "tensor": [[4.07, 0, 0], [0, 4.07, 0], [0, 0, 3.52]]}, {"site": "Gd2", "mean": 3.9, "tensor": [[4.14, 0.1, 0], [-0.1, 4.14, 0], [0, 0, 3.42]]}, {"site": "In", "mean": 3.11, "tensor": [[2.89, 0, -0.19], [0, 2.89, 0], [-0.06, 0, 3.54]]}, {"site": "O1", "mean": -2.2, "tensor": [[-2.24, 0, 0], [0, -2.24, 0], [0, 0, -2.13]]}, {"site": "O2", "mean": -2.18, "tensor": [[-2.25, -0.01, 0], [0.01, -2.25, 0], [0, 0, -2.03]]}, {"site": "O3", "mean": -2.43, "tensor": [[-2.45, 0, -0.25], [0, -2.43, 0], [-0.15, 0, -2.41]]}, {"site": "O4", "mean": -2.38, "tensor": [[-2.28, 0, -0.21], [0, -2.35, 0], [-0.12, 0, -2.53]]}], "infrared_active_frequencies_cm-1": [93, 115, 133, 136, 161, 190, 194, 200, 231, 268, 306, 308, 344, 357, 359, 394, 429, 458, 491, 524, 525, 567, 580], "permittivity_that_each_adds": [0.05, 0.11, 0.01, 0.0, 0.0, 0.74, 0.02, 0.37, 0.04, 5.67, 0.0, 1.04, 0.03, 0.1, 0.19, 0.01, 0.2, 0.53, 0.04, 0.0, 0.31, 0.0, 0.0], "other_optical_frequencies_cm-1": [61, 77, 90, 99, 99, 130, 137, 140, 153, 163, 186, 192, 201, 205, 222, 256, 267, 269, 302, 303, 311, 340, 341, 358, 384, 391, 460, 461, 461, 465, 490, 526, 566, 582, 615], "highest_polar_longitudinal_frequency_cm-1": 614}, "measured": ["Measured: highest zone-centre phonon 607 cm⁻¹ (powder, Raman scattering)."], "structure": {"cell": {"a": 6.358, "c": 12.344}, "sites": [["Gd", "2a", 0, 0, 0], ["Gd", "4b", "1/3", "2/3", 0.0364], ["In", "6c", 0.3336, 0, 0.2709], ["O", "2a", 0, 0, 0.3], ["O", "4b", "1/3", "2/3", 0.2453], ["O", "6c", 0.3065, 0, 0.1011], ["O", "6c", 0.3609, 0, 0.4392]], "relaxed_in": "r²SCAN", "starting_structure": "a measured one from the Crystallography Open Database"}, "ground_state": {"method": "r²SCAN", "program": "dft", "energy_above_hull_meV_per_atom": 0, "magnetic_order": "ferrimagnetic", "kind_of_order_is_decided_in_this_method": false}, "notes_on_the_results": {"notes": ["Perturbation theory here doesn't take r²SCAN with spin, so the crystal was relaxed again in PBEsol. These results are for that crystal, and the structure that is given is the one from which it began. The new cell is 1.2% smaller, and its gap on the k-mesh is 1.82 eV.", "Of the 9.46 that the ions add to the mean permittivity, 5.67 comes from the vibration at 268 cm⁻¹ (kinetic energy 88% O) and 1.04 from that at 308 cm⁻¹ (69% O and 29% In). The lowest vibration that adds 0.1 or more is at 115 cm⁻¹ (98% Gd), and adds 0.11. The polar vibrations' mean frequency, weighted by what each adds and taken over inverse squares, is 261 cm⁻¹.", "The lowest optical vibration's kinetic energy is 81% Gd and 10% O, and the highest one's 90% O.", "The remaining notes are on the crystal's structure and ground state.", "Learned potentials relaxed some other structures of this formula and put them higher, and DFT didn't calculate them, so one may still be lower.", "The magnetic order is undecided, since the lowest states are too close to rank with confidence.", "The gap depends on the order: in r²SCAN and on the same k-points, another state, with opposed spins and no net moment, has a gap that is 0.11 eV wider."]}, "run_times": {"this_property": ["PBEsol single point, 2 runs (30 atoms, spin-polarised): 52 s (32 k-points) and 96 s (108 k-points) on 4 vCPUs (AMD EPYC).", "PBEsol relaxation (30 atoms, 32 k-points, spin-polarised, 7 steps): 2.6 min on 16 vCPUs (Intel Xeon).", "PBEsol single point with band energies, 2 runs (30 atoms, 108 k-points, spin-polarised): 56 s (bands at 40 k-points) and 76 s (bands at 18 k-points) on 16 vCPUs.", "PBEsol DFPT Γ-point phonons, permittivity and Born charges with their ground state (30 atoms, 75 k-points, 144-point k-mesh for the field's response in a reduced basis, spin-polarised): 23 min on 32 vCPUs (Intel Xeon).", "Together these used 14 vCPU-hours."]}}